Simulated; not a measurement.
{"formula": "RbMgInF6", "space_group": "Imma", "property": "refractive index and optical absorption", "method": {"name": "r²SCAN by independent particles, moved to HSE06's gap, without excitons, local fields, phonons or spin–orbit coupling", "program": "dft", "known_error": "In our tests on 54 crystals with direct gaps over 1.2 eV, it missed the refractive index measured below the gap by 3% on average, while Abbe numbers were about a quarter too high, and absorption near the edge was often only half the measured."}, "notes": ["The onsets rest on HSE06's gap, which is too narrow in such halides, and leave out excitons, which lower a real edge and so take back part of that error. In our tests on five, that gap lay from 1.5 eV under the measured edge of absorption to 0.3 above it.", "The remaining notes are on the crystal's structure and ground state.", "The gap of a halide in r²SCAN is typically 25 to 35% too narrow, by our tests."], "structure": {"cell": {"a": 7.344, "b": 7.698, "c": 10.596}, "sites": [["Rb", "4e", 0, 0.25, 0.5677], ["Mg", "4c", 0.25, 0.25, 0.25], ["In", "4a", 0, 0, 0], ["F", "4e", 0, 0.25, 0.2996], ["F", "4e", 0, 0.25, 0.9178], ["F", "16j", 0.2104, 0.0666, 0.119]], "relaxed_in": "r²SCAN", "starting_structure": "a calculated one from the Alexandria database"}, "values": {"refractive_index_at_long_wavelengths": 1.39, "electronic_permittivity": 1.94, "refractive_index_at_589_nm": 1.4, "refractive_index_at_589_nm_by_polarisation": {"along a": 1.41, "along b": 1.4, "along c": 1.4}, "birefringence_at_long_wavelengths": 0.012, "birefringence_at_589_nm": 0.013, "abbe_number": 90, "onset_of_direct_absorption_at_1_per_μm_eV": 7.3, "onset_above_band_gap_eV": 0.4, "onset_of_direct_absorption_at_10_per_μm_eV": 8.15, "direct_absorption_at_589_nm_per_μm": 0, "efficiency_of_an_ideal_solar_cell_0.5_μm_thick_by_direct_absorption_percent": 0.0}, "ground_state": {"method": "r²SCAN", "program": "dft", "energy_above_hull_meV_per_atom": 17, "magnetic_order": "none"}, "notes_on_the_results": {"notes": ["Every transition is moved up by 1.37 eV, which makes the least direct gap 7.01 eV, as in HSE06. The band gap in HSE06 is 6.90 eV, and without phonons nothing is absorbed between the two.", "The transition across r²SCAN's least direct gap, at Γ, is forbidden or nearly so: its Kane energy 2|p|²/m is under 0.01 eV. The first transition at that point whose mean Kane energy is 1 eV or more lies 0.63 eV higher.", "Some polarisation reaches 1 per μm at 7.19 eV, and at 7.59 eV all of them do, a spread of 0.39 eV. By axis, it is first reached at 7.59 eV along a, 7.19 eV along b and 7.31 eV along c.", "Up to 14 eV, the mean ε₂, smoothed by 0.1 eV, has peaks of 0.76 at 8.9 eV, 0.73 at 10.9 eV, 1.2 at 12.5 eV and 1.2 at 13.1 eV."]}, "run_times": {"this_property": ["HSE06 single point with band energies (18 atoms, 16 k-points, bands at 5 k-points): 17 s on 16 vCPUs (Intel Xeon).", "r²SCAN single point with independent-particle optics (18 atoms, 4×4×4 k-mesh, 140 bands, k·p interpolation between the k-points): 2.3 min on 4 vCPUs (Intel Xeon).", "r²SCAN single point with independent-particle optics (18 atoms, 4×4×4 k-mesh, 1 k-point for the optics, 41 empty bands): 28 s on 4 vCPUs (Intel Xeon).", "Together these used 16 vCPU-minutes."]}}